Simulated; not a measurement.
{"formula": "AlSBr", "space_group": "Pca2_1", "property": "electric field gradients and quadrupole couplings", "method": {"name": "r²SCAN+rVV10", "program": "dft", "known_error": "In our tests on 74 crystals, 83 quadrupole couplings of various elements lay typically 10% from the measured ones, and within 25% four times in five, though small ones can be far off."}, "notes": ["The gradients are for atoms at rest. Vzz is the tensor's principal value of largest size. A coupling is the size of eQVzz/h, for the isotope's tabulated quadrupole moment Q (Stone, IAEA, INDC(NDS)-0833, 2021).", "The remaining notes are on the crystal's structure and ground state.", "The gap in r²SCAN+rVV10 is typically 20 to 30% too narrow, by our tests."], "caution": "The crystal's structure or ground state is in some doubt; see the notes after the results.", "structure": {"cell": {"a": 6.411, "b": 8.178, "c": 6.022}, "sites": [["Al", "4a", 0.0811, 0.1233, 0], ["S", "4a", 0.0811, 0.1095, 0.3804], ["Br", "4a", 0.0554, 0.6397, 0.3839]], "relaxed_in": "r²SCAN+rVV10", "starting_structure": "a calculated one, made by putting other elements into a structure from the Materials Project or the Crystallography Open Database and relaxing it with the learned potential PET-OMat"}, "values": {"sites": {"Al": {"Vzz_1e21_V_per_m2": -1.65, "asymmetry": 0.01, "isotope": "27Al", "quadrupole_coupling_size_MHz": 5.84, "highest_NQR_line_MHz": 1.75}, "S": {"Vzz_1e21_V_per_m2": -8.05, "asymmetry": 0.1, "isotope": "33S", "quadrupole_coupling_size_MHz": 13.5, "highest_NQR_line_MHz": 6.77}, "Br": {"Vzz_1e21_V_per_m2": 30.9, "asymmetry": 0.05, "Vzz_axis": "towards a neighbouring Al", "isotope": "79Br", "quadrupole_coupling_size_MHz": 231, "highest_NQR_line_MHz": 115}}}, "ground_state": {"method": "r²SCAN+rVV10", "program": "dft", "energy_above_hull_meV_per_atom": 0, "magnetic_order": "none"}, "notes_on_the_results": {"notes": ["Among the atoms of Br, Vzz lies along 4 different directions.", "By Löwdin's projections, Br's p orbital along the axis of Vzz holds 1.60 electrons, and the two across it 1.88 each on average. These counts move charge from anions to cations, so they compare only between sites with like neighbours, and to about 0.03 electron. In our tests such counts followed large changes of a gradient, but not always those of about 10%.", "The remaining notes are on the crystal's structure and ground state.", "The crystal's relaxation moved far from the starting structure."]}, "run_times": {"this_property": ["r²SCAN+rVV10 single point with electric field gradients (12 atoms, 120 k-points): 28 s on 4 vCPUs (Intel Xeon).", "r²SCAN+rVV10 single point (12 atoms, 120 k-points): 14 s on 4 vCPUs (AMD EPYC).", "Together these used 2.8 vCPU-minutes."]}}